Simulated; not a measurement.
{"formula": "BaZrS3", "space_group": "Pm-3m", "property": "large polarons", "method": {"name": "r²SCAN+rVV10, by Fröhlich's model and Feynman's solution of it, from the band masses, the Born charges and the vibrations at Γ, with the response to a field in r²SCAN", "program": "dft", "known_error": "In our tests on six simple semiconductors and halides, the electrons' coupling lay within 20% of the value that follows from measurements in five (listed by Devreese, arXiv:cond-mat/0004497) and was half of it in CuCl (whose measured phonon we took from memory), and holes, edges of d or f bands and compounds of Pb, Bi or Po weren't tested."}, "notes": ["Masses are in electron masses, at the polar phonons' energy from each band edge, and α is the Fröhlich coupling. The model leaves out short-range forces, which can trap a carrier whatever its α."], "caution": "Some of these results are doubtful; see the notes after them.", "structure": {"cell": {"a": 5.013}, "sites": [["Ba", "1a", 0, 0, 0], ["Zr", "1b", 0.5, 0.5, 0.5], ["S", "3c", 0, 0.5, 0.5]], "relaxed_in": "r²SCAN+rVV10", "starting_structure": "a calculated one from the Alexandria database"}, "values": {"electron_frohlich_coupling": 1.25, "electron_polaron_binding_meV": 45, "electron_polaron_mass_m_e": 0.38, "hole_frohlich_coupling": 2.0, "hole_polaron_binding_meV": 74, "hole_polaron_mass_m_e": 1.4, "mean_longitudinal_polar_phonon_meV": 36}, "ground_state": {"method": "r²SCAN+rVV10", "program": "dft", "energy_above_hull_meV_per_atom": 36, "magnetic_order": "none"}, "notes_on_the_results": {"notes": ["ε∞ is 8.58 and ε₀ is 228, and 1/ε∞ − 1/ε₀, as a mean over directions, is 0.112. The longitudinal polar modes that screen most lie between 24 and 54 meV.", "Electrons, at Γ: the conductivity mass is 0.30, and α uses ⟨√m⟩² = 0.31, over 3 bands. Summed over the polar modes, α is 1.25, and with a mean phonon of 36 meV the length √(ħ/2mω) is 18.5 Å. The polaron is bound by 45.3 meV, and its mass is 0.38. By direction and band, the masses run from about 0.18 to 1.1 or more, so one mass stands for them only roughly. At 0.21 Å⁻¹ from this edge the band is still within 0.05 eV of it, where even the heaviest fitted mass would put it 0.14 eV away. So the band is flatter along that way than the model takes it to be, or has another valley there, and these carriers' values are rough.", "Holes, at R: the conductivity mass is 0.96, and α uses ⟨√m⟩² = 0.80, over 3 bands. Summed over the polar modes, α is 2.00, and with a mean phonon of 36 meV the length √(ħ/2mω) is 11.5 Å. The polaron is bound by 73.6 meV, and its mass is 1.4. The bands' mixing, which is left out, would make the polaron heavier. By direction and band, the masses run from about 0.42 to 3.0 or more, so one mass stands for them only roughly.", "With so narrow a calculated gap, ε∞ and a light band's mass can be far off, and the polarons' values with them.", "The remaining notes are on the crystal's structure and ground state.", "The crystal's relaxation began in space group Amm2 with 5 atoms in the primitive cell, and ended within 0.03 Å of the higher symmetry of space group Pm-3m.", "The crystal lies 36 meV per atom above another structure of this formula, one from the Materials Project in space group Pnma.", "At its size, the gap in r²SCAN+rVV10 is typically 20 to 40% too narrow, by our tests, and can be under half the real one."]}, "run_times": {"this_property": ["r²SCAN+rVV10 finite-difference Γ-point phonons with their ground state, 2 runs (5 atoms): 77 s (700 k-points) and 1.7 min (180 k-points) on 16 vCPUs (Intel Xeon).", "r²SCAN DFPT permittivity and Born charges with their ground state (5 atoms, 180 k-points, further k-points of its own for the field's response): 25 s on 16 vCPUs (Intel Xeon).", "r²SCAN+rVV10 single point with band energies, 2 runs (5 atoms, 180 k-points, bands at 56 k-points): 12 s each on 4 vCPUs (Intel Xeon).", "Together these used 55 vCPU-minutes."]}}